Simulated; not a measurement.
{"formula": "Mg4Te3Se", "space_group": "P-4m2", "property": "piezoelectric response", "method": {"name": "r²SCAN+rVV10, from the Berry phases and stresses of strained cells, the Born charges and the vibrations at Γ, at 0 K, with the response to a field in r²SCAN", "program": "dft", "known_error": "In our tests of r²SCAN on three crystals like wurtzite, d₃₃ was 2 to 20% from the measured one, and a soft crystal's coefficients, or those whose electrons' and atoms' parts largely cancel, can be much further off."}, "notes": ["The coefficients are the independent ones of one domain, in Voigt's notation, with x along a and y in the plane of a and b. e is for a held strain, and d for a free crystal.", "The values leave out spin–orbit coupling.", "The remaining notes are on the crystal's structure and ground state.", "The gap in r²SCAN+rVV10 is typically 20 to 30% too narrow, by our tests.", "With spin–orbit coupling a gap in r²SCAN+rVV10 is usually too narrow, so it needn't be nearer the real one than the gap without."], "values": {"largest_longitudinal_e_C_per_m2": 0.2, "largest_longitudinal_d_pC_per_N": 5.1, "largest_shear_d_pC_per_N": 9.1, "size_of_hydrostatic_d_pC_per_N": 0.0, "largest_longitudinal_g_mV_m_per_N": 78.1, "largest_thickness_coupling_k2_percent": 0.9, "largest_shear_thickness_coupling_k2_percent": 2.4, "largest_clamped_film_e31f_C_per_m2": 0.19, "largest_harvesting_figure_GPa": 0.6, "e_C_per_m2": {"e15": 0.17, "e31": 0.18}, "d_pC_per_N": {"d15": 8.6, "d31": 4.5}, "elastic_constants_GPa": {"C11": 64.7, "C12": 24.5, "C13": 36.0, "C33": 49.7, "C44": 19.7, "C66": 9.0}}, "structure": {"cell": {"a": 4.476, "c": 12.533}, "sites": [["Mg", "2g", 0, 0.5, 0.1314], ["Mg", "2g", 0, 0.5, 0.6074], ["Te", "1a", 0, 0, 0], ["Te", "2f", 0.5, 0.5, 0.2623], ["Se", "1d", 0, 0, 0.5]], "relaxed_in": "r²SCAN+rVV10", "starting_structure": "a calculated one from the Materials Project"}, "ground_state": {"method": "r²SCAN+rVV10", "program": "dft", "energy_above_hull_meV_per_atom": 19, "magnetic_order": "none"}, "notes_on_the_results": {"notes": ["The longitudinal e is largest in size along (x, y, z) = (0.82, 0.00, 0.58), at +0.20 C/m². Of that, −0.49 comes from the electrons with the atoms held, and +0.69 from the atoms' shifts.", "A plate's most nearly longitudinal thickness vibration has a coupling k² of up to 0.9%, with the plate's normal along (x, y, z) = (0.81, 0.00, 0.58). Along it, the static permittivity with the cell held is 7.2, and the stiffness against stretching is 68 GPa. A shear thickness vibration's k² is up to 2.4%, with the normal along (x, y, z) = (0.50, 0.50, 0.71). Its motion is along (x, y, z) = (0.71, −0.71, 0.00), with an e of 0.18 C/m² in size and a stiffness at zero field of 19.9 GPa. The static permittivity along that normal is 7.2.", "In a film that its substrate holds in the plane, the transverse coefficient e₃₁,f, which is the charge on its faces for a stretch in the plane, is up to 0.19 C/m² in size, with the film's normal along (x, y, z) = (0.81, 0.00, 0.58). With that normal, e₃₁,f is −0.19 C/m² for a stretch along (x, y, z) = (0.00, 1.00, 0.00), against −0.18 for one across that. Of the −0.19, +0.45 comes from the electrons with the atoms held, and −0.64 from the atoms' shifts, to which the vibration at 248 cm⁻¹ (82% Mg and 12% Te, by kinetic energy) gives −0.37. The harvesting figure e₃₁,f²/ε is up to 0.6 GPa, with the normal along (x, y, z) = (0.81, 0.00, 0.58), where the film's relative permittivity is 7.2.", "In size, the largest longitudinal d is 5.1 pC/N, along (x, y, z) = (0.82, 0.00, 0.58). The largest voltage coefficient g of a plate with electrodes on its faces, which is d over the free crystal's permittivity, both along its normal, is 78.1 mV m/N, along (x, y, z) = (0.82, 0.00, 0.58). The largest shear coefficient of any cut is 9.1 pC/N in size, with the field along c, and the shear in the plane normal to the field. The crystal isn't polar, so an equal pressure on all sides gives no polarisation."]}, "run_times": {"this_property": ["r²SCAN+rVV10 finite-difference Γ-point phonons with their ground state (8 atoms, 72 k-points): 41 s on 16 vCPUs (AMD EPYC).", "r²SCAN DFPT permittivity and Born charges with their ground state (8 atoms, 72 k-points, further k-points of its own for the field's response): 16 s on 16 vCPUs (AMD EPYC).", "r²SCAN+rVV10 single point with Berry-phase polarisation, 5 runs (8 atoms, 72 k-points): 49 to 66 s each on 4 vCPUs (AMD EPYC), summing to 4.9 min.", "Together these used 35 vCPU-minutes."]}}